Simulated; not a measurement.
{"formula": "BiNbO4", "space_group": "C2/c", "property": "Seebeck coefficient against doping and temperature", "of": {"carriers": "electrons"}, "method": {"name": "Boltzmann equation at a constant relaxation time, on HSE06's bands with spin–orbit coupling, as our own script fitted them to its levels and r²SCAN's", "program": "The DFT code and BoltzTraP2 26.3.1", "known_error": "In our only tests with gaps over 1 eV in r²SCAN, on three oxides and TiCoSb, whose gaps reach 2.2 eV, it fell short of all 14 measured coefficients, typically by a third."}, "notes": ["BoltzTraP2 interpolated the bands from 539 k-points that symmetry leaves distinct, and misses further points near the edges by about 1 meV.", "Each mass is that of one parabolic band with as many electrons and the same conductivity or Seebeck coefficient.", "The values without an axis are for grains of all orientations side by side. In so low a symmetry the axes are the conductivity's principal ones, which are found anew at each doping and temperature.", "While one sign of carrier conducts, the coefficient depends on how the relaxation time changes with energy, and not on its length. The second set of values has scattering in proportion to the density of states, which in doped crystals missed measurements by more, nearly always falling short, and sometimes had the wrong sign.", "Doping only moves the Fermi level in the static crystal's bands, which is crude at 10²¹ per cm³. Phonon drag and polarons are left out, and whether the crystal can be so doped or so heated isn't calculated.", "The remaining notes are on the crystal's structure and ground state.", "With spin–orbit coupling a gap in r²SCAN is usually too narrow, so it needn't be nearer the real one than the gap without."], "caution": "Some of these results are doubtful; see the notes after them.", "structure": {"cell": {"a": 7.176, "b": 11.265, "c": 5.112, "beta": 130.09}, "sites": [["Bi", "4e", 0, 0.134, 0.25], ["Nb", "4e", 0, 0.6002, 0.25], ["O", "8f", 0.1527, 0.2927, 0.6609], ["O", "8f", 0.2323, 0.4678, 0.1996]], "relaxed_in": "r²SCAN", "starting_structure": "a calculated one from the Alexandria database"}, "values": {"net_doping_per_cm3": [1e+18, 1e+19, 1e+20, 1e+21], "seebeck_coefficient_microvolt_per_K": {"300 K": [-661, -463, -270, -107], "600 K": [-756, -558, -361, -176], "900 K": [-806, -608, -410, -218]}, "seebeck_coefficient_with_scattering_by_density_of_states_microvolt_per_K": {"300 K": [-593, -396, -206, -61], "600 K": [-695, -497, -301, -125], "900 K": [-755, -557, -360, -174]}, "seebeck_coefficient_by_axis_microvolt_per_K": {"best conducting": {"300 K": [-655, -457, -264, -104], "600 K": [-754, -556, -360, -180], "900 K": [-810, -612, -415, -223]}, "second": {"300 K": [-684, -486, -291, -112], "600 K": [-758, -560, -361, -161], "900 K": [-791, -592, -394, -197]}, "third": {"300 K": [-650, -453, -262, -118], "600 K": [-764, -565, -369, -187], "900 K": [-814, -616, -418, -226]}}, "conductivity_over_relaxation_time_1e18_per_ohm_m_s": {"300 K": [0.015, 0.15, 1.4, 12], "600 K": [0.012, 0.12, 1.2, 11], "900 K": [0.01, 0.1, 0.99, 9.3]}, "conductivity_over_relaxation_time_by_axis_1e18_per_ohm_m_s": {"best conducting": {"300 K": [0.029, 0.28, 2.8, 23], "600 K": [0.022, 0.22, 2.2, 20], "900 K": [0.019, 0.19, 1.9, 18]}, "second": {"300 K": [0.0098, 0.098, 0.97, 9.0], "600 K": [0.0089, 0.089, 0.88, 7.7], "900 K": [0.0073, 0.073, 0.72, 6.4]}, "third": {"300 K": [0.0057, 0.057, 0.55, 4.5], "600 K": [0.0046, 0.046, 0.45, 4.2], "900 K": [0.004, 0.04, 0.4, 3.8]}}, "fermi_level_above_the_conduction_band_bottom_eV": {"300 K": [-0.13, -0.07, -0.01, 0.08], "600 K": [-0.33, -0.21, -0.09, 0.05], "900 K": [-0.55, -0.37, -0.19, 0.0]}, "conductivity_mass_in_electron_masses": {"300 K": [1.9, 1.9, 2.0, 2.3], "600 K": [2.4, 2.4, 2.4, 2.7], "900 K": [2.8, 2.8, 2.8, 3.0]}, "seebeck_mass_in_electron_masses": {"300 K": [3.7, 3.7, 3.7, 3.9], "600 K": [3.8, 3.8, 3.8, 3.9], "900 K": [3.8, 3.8, 3.8, 3.7]}, "highest_power_factor_over_relaxation_time_1e10_W_per_m_K2_s": {"300 K": 15, "600 K": 33, "900 K": 44}, "doping_at_that_power_factor_per_cm3": {"300 K": 5e+20, "600 K": 1e+21, "900 K": 1e+21}, "seebeck_coefficient_at_that_power_factor_microvolt_per_K": {"300 K": -147, "600 K": -176, "900 K": -218}, "gap_of_these_bands_eV": 3.42}, "ground_state": {"method": "r²SCAN", "program": "dft", "energy_above_hull_meV_per_atom": 18, "magnetic_order": "none"}, "notes_on_the_results": {"notes": ["The bands are r²SCAN's, corrected by a fit to HSE06's own levels at 44 k-points. Near the edges the fit misses a point that is left out of it by about 2 meV, on average.", "The bands have a gap of 3.42 eV, against a gap of 2.71 eV in r²SCAN with spin–orbit coupling.", "Within 0.3 eV of their bottom, the conduction bands have minima at a point near k = (0.46, 0.01, −0.45) (2 valleys), at a point near k = (0.51, 0.01, −0.2) (2 valleys, 0.08 eV higher), at a point near k = (0.35, 0.01, −0.55) (2 valleys, 0.25 eV higher) and at the zone-boundary point k = (0.5, 0.5, 0) (one valley, 0.27 eV higher). Here k is in the reciprocal axes of the conventional cell. Valleys with a barrier of under 15 meV between them count as one.", "The highest power factor is sought among the dopings of 10¹⁷ to 10²¹ per cm³ that give the coefficient the carriers' own sign, and leave the Fermi level within 0.5 eV of the gap. At 600 and 900 K it is still rising at one of those limits.", "The remaining notes are on the crystal's structure and ground state.", "The crystal lies 18 meV per atom above another structure of this formula, a measured one (COD 1532718) in space group Pnna.", "Without spin–orbit coupling, a wide gap in r²SCAN of an oxide of Bi is typically within about 10% of the measured edge of absorption."]}, "run_times": {"this_property": ["r²SCAN+SOC single point with band energies, 9 runs (12 atoms, 60 k-points): from 10 s (bands at 7 k-points) to 26 s (bands at 86 k-points) on 16 vCPUs (AMD EPYC), summing to 3.0 min.", "Gaussian-process model of a hybrid's correction to the bands, 3 runs: 1 to 2 s each on 4 vCPUs, summing to 5 s.", "HSE06+SOC single point with band energies, 2 runs (12 atoms, 36 k-points, light settings): 58 s (bands at 12 k-points) and 64 s (bands at 18 k-points) on 16 vCPUs (AMD EPYC).", "BoltzTraP2, band interpolation and Boltzmann transport (12 atoms, 6 bands, 539 irreducible k-points): 8 s on 4 vCPUs (AMD EPYC).", "BoltzTraP2, band interpolation and search for valleys (12 atoms, 6 bands, 539 irreducible k-points): 5 s on 4 vCPUs (AMD EPYC).", "Together these used 81 vCPU-minutes."]}}